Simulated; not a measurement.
{"formula": "PtAgBi6", "space_group": "R-3", "property": "Bader charges", "method": {"name": "r²SCAN+rVV10, with Bader's analysis of the density", "program": "our DFT code", "known_error": "In our tests on over 100 crystals, our DFT code's and VASP's mean charges of an element differed by 0.01 e in the median, and by about 0.3 e at most, in perchlorates, where our DFT code's match a calculation with all the electrons."}, "notes": ["A Bader charge is not an oxidation state: in a salt it's usually smaller, and in an alloy it also counts how the atoms share the space.", "Our own script averages the atoms' charges, and gives any maximum of the density on a bond between two like atoms of a non-metal or metalloid to those atoms.", "Electrons between the atoms, as in an electride, count as an atom's unless the density has a maximum there.", "The values leave out spin–orbit coupling."], "structure": {"cell": {"a": 6.995, "c": 16.039}, "sites": [["Pt", "3a", 0, 0, 0], ["Ag", "3b", 0, 0, 0.5], ["Bi", "18f", 0.023, 0.2981, 0.753]], "relaxed_in": "r²SCAN+rVV10", "starting_structure": "a calculated one from the Alexandria database"}, "values": {"mean_charges_e": {"Pt": -0.93, "Ag": -0.25, "Bi": 0.2}, "mean_basin_volumes_Å3": {"Pt": 24.4, "Ag": 22.8, "Bi": 29.9}}, "ground_state": {"method": "r²SCAN+rVV10", "program": "our DFT code", "energy_above_hull_meV_per_atom": 122, "magnetic_order": "none"}, "notes_on_the_results": {"notes": ["The remaining notes are on the crystal's structure and ground state.", "Spin–orbit coupling takes the ground state's density of states at the Fermi level from 0.43 to 0.57 per eV per atom."]}, "run_times": {"this_property": ["Our DFT code, r²SCAN+rVV10 single point with Bader charges (8 atoms, 448 k-points): 12 s on 16 vCPUs (AMD EPYC)."]}}